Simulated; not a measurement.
{"formula": "Ti2AlC", "space_group": "R-3m", "property": "vacancy", "of": {"defect": "Ti vacancy", "ends_as": "Al on Ti's site beside a vacancy of Al", "charge": 0}, "method": {"name": "r²SCAN supercell, relaxed in a fixed cell", "program": "dft", "known_error": "In 25 pure metals the vacancy's energy was 0.3 eV from the measured one on average and up to 1.1 eV off; no alloy or metallic compound was checked, and of magnetic compounds only two oxides, whose O vacancies were 0.3 and 0.9 eV too high."}, "notes": ["It is in a supercell of 64 atoms that repeats every 9.9 Å.", "In the compound the chemical potential of Ti is at most its element's, and wherever it is lower, the vacancy costs less by as much."], "caution": "The crystal's structure or ground state is in some doubt; see the notes after the results.", "values": {"formation_energy_with_its_atom_put_in_its_element_eV": 3.76, "the_same_with_no_atom_moved_eV": 5.34, "element_as": "ω-Ti (space group P6/mmm, lower in r²SCAN than its usual form)", "change_of_net_moment_muB": 0.0}, "structure": {"cell": {"a": 3.056, "c": 20.656}, "sites": [["Ti", "6c", 0, 0, 0.2221], ["Al", "3a", 0, 0, 0], ["C", "3b", 0, 0, 0.5]], "relaxed_in": "r²SCAN", "starting_structure": "a calculated one from the Alexandria database"}, "ground_state": {"method": "r²SCAN", "program": "dft", "energy_above_hull_meV_per_atom": 47, "magnetic_order": "none"}, "notes_on_the_results": {"notes": ["Relaxing moves the nearest atoms: 3 C by 0.02 Å outwards on average. One Al atom moves into the empty site and leaves its own, so the defect is an antisite beside a vacancy of Al. The distances that shorten by 0.4 Å or more, to under 3.6 Å, are 2 Al–Ti from 5.51 to 2.80 Å, 1 Al–Ti from 4.59 to 2.84 Å, 1 Al–C from 4.93 to 2.06 Å, 2 Al–Ti from 5.20 to 2.98 Å, 2 Al–C from 3.87 to 2.10 Å and 2 Al–Ti from 4.21 to 3.04 Å.", "A learned potential (PET-OMat) gave DFT its first guess, and found no other low minimum by pushing the atoms around this vacancy. The potential also relaxed nearby atoms of other elements into the empty site. Only its lowest result was a further starting structure for DFT, with one Al moved in from 2.9 Å away. That led to the lowest form. A form with the site still empty could persist behind a barrier, which wasn't calculated. Such a search can miss a still lower form. Also relaxed: the same site from its first guess, 1.26 eV higher (its largest move is C's 0.09 Å).", "The remaining notes are on the crystal's structure and ground state.", "The crystal lies 47 meV per atom above another structure of this formula, one from the Materials Project in space group P6_3/mmc."]}, "run_times": {"this_property": ["The learned potential PET-OMat, relaxations of a supercell with a vacancy (63 atoms, 1 defect position): 26 s on 16 vCPUs (Intel Xeon).", "r²SCAN relaxation in a fixed cell (63 atoms, 3×3×3 k-mesh, 4 steps): 22 s on 16 vCPUs (AMD EPYC).", "r²SCAN single point, 5 runs: from 15 s (4 atoms, 2,800 k-points) to 64 s (63 atoms, 175 k-points) on 16 vCPUs (AMD EPYC), summing to 3.0 min.", "r²SCAN single point (4 atoms, 432 k-points): 5 s on 4 vCPUs (AMD EPYC).", "r²SCAN relaxation in a fixed cell, 2 runs (3×3×3 k-mesh, 4 steps): 53 s (63 atoms) and 2.6 min (64 atoms) on 16 vCPUs (Intel Xeon).", "r²SCAN single point, 2 runs (63 atoms, 3×3×3 k-mesh, spin-polarised): 7.9 to 17 min each on 4 vCPUs (Intel Xeon).", "r²SCAN single point (63 atoms, 175 k-points): 6.6 min on 16 vCPUs (Intel Xeon).", "Together these used 5.4 vCPU-hours.", "Its runs, timed or not, include those on the perfect crystal, but not any shared ones behind its element's energy.", "Besides those, the learned potential PET-OMat, relaxations with an atom of another element moved into the empty site: 6 min on 16 vCPUs (AMD EPYC), for 64 vacancies at once."]}}